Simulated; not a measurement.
{"formula": "Ba2LaNpO6", "space_group": "P2_1/c", "property": "effective masses", "method": {"name": "r²SCAN without spin–orbit coupling or phonons, as the bare bands' conductivity masses, averaged over each edge's carriers at 300 K", "program": "The DFT code and BoltzTraP2 26.3.1"}, "notes": ["A carrier's mass is the harmonic mean over directions.", "The distance to the next band is the least at one k-point, among the states within 0.1 eV of the edge.", "The moments are held in their order, which a real crystal may have lost at 300 K. Another order, even of nearly the same energy, can halve or double a heavy mass.", "Values are capped at 50 mₑ. A heavier mass is only rough, and the interpolation's noise can make it far too light.", "In reality an actinide's 5f bands are much changed by spin–orbit coupling and by correlation, which are left out, so the figures for any edge that is made of them are only a rough guide.", "The remaining notes are on the crystal's structure and ground state.", "A partly filled 5f shell has several states in r²SCAN, and a calculation can end in one that is up to 0.1 eV per atom above the lowest, with another gap and another ranking of the magnetic orders.", "The ground state's moments on neptunium are the spins alone, without the orbital moments that spin–orbit coupling brings. The real moments on neptunium, and their order, may be quite different, or they may vanish.", "r²SCAN puts the filled 5f levels of neptunium too high and the empty ones too low, so the real gap may be much wider than r²SCAN's, as it was by 1.5 to 2 eV in our tests of three dioxides.", "With spin–orbit coupling a gap in r²SCAN is usually too narrow, so it needn't be nearer the real one than the gap without.", "r²SCAN can choose the wrong magnetic order, or give one to a crystal that really has none."], "caution": "Some of these results are doubtful; see the notes after them.", "structure": {"cell": {"a": 6.279, "b": 6.281, "c": 10.821, "beta": 124.98}, "sites": [["Ba", "4e", 0.2558, 0.0289, 0.7501], ["La", "2a", 0, 0, 0], ["Np", "2d", 0.5, 0, 0.5], ["O", "4e", 0.1791, 0.0246, 0.2643], ["O", "4e", 0.27, 0.6983, 0.0411], ["O", "4e", 0.3476, 0.2276, 0.0466]], "relaxed_in": "r²SCAN", "starting_structure": "a calculated one from the Alexandria database"}, "values": {"electron_mass_mₑ": 35, "electron_masses_by_direction_mₑ": {"along b": 18, "at 18° from the normal to the bc plane": 36, "at 18° from c": "over 50"}, "electron_density_of_states_mass_mₑ": 14, "effective_density_of_conduction_states_at_300_K_per_cm3": 1.3e+21, "distance_to_the_next_conduction_band_of_its_spin_eV": 0.0, "hole_mass_mₑ": 14, "hole_masses_by_direction_mₑ": {"at 19° from the normal to the bc plane": 9.3, "along b": 10, "at 19° from c": "over 50"}, "hole_density_of_states_mass_mₑ": 9.0, "effective_density_of_valence_states_at_300_K_per_cm3": 6.8e+20, "distance_to_the_next_valence_band_of_its_spin_eV": 0.0}, "ground_state": {"method": "r²SCAN", "program": "dft", "energy_above_hull_meV_per_atom": 0, "magnetic_order": "antiferromagnetic"}, "notes_on_the_results": {"notes": ["Electrons: 18.4 mₑ along b, 36.5 at 18° from the normal to the bc plane and 240 at 18° from c, with a harmonic mean of 34.9. Their density-of-states mass, with all bands and valleys, is 13.7 mₑ. At the edge's own wavevector, the next band of its spin lies 0.03 eV higher. Among the states within 0.1 eV of the edge, that vertical distance falls to zero.", "Holes: 9.32 mₑ at 19° from the normal to the bc plane, 10.2 along b and 460 at 19° from c, with a harmonic mean of 14.5. Their density-of-states mass, with all bands and valleys, is 9.00 mₑ. At the edge's own wavevector, the next band of its spin lies 0.11 eV lower. Among the states within 0.1 eV of the edge, that vertical distance falls to zero.", "The gap of these bands, 1.11 eV, is well under HSE06's, 3.15, so their edges may be other states than the real ones, or have other shapes.", "The magnetic cell is twice as large as the crystal's primitive cell. That folds the bands, so the next band can be the same one, brought from another wavevector.", "A check of the slopes at some points suggests that the interpolation makes the electrons about 10% too heavy.", "A check of the slopes at some points suggests that the interpolation makes the holes about 12% too heavy.", "The remaining notes are on the crystal's structure and ground state.", "The ground state's band edges weren't searched for again with spin–orbit coupling, so its gap with that may be too wide."], "on_the_method": {"known_error": "We have no test on magnets or on bands as narrow as its electrons' and holes', whose masses depend strongly on the functional, and whose real carriers often hop as small polarons."}}, "run_times": {"this_property": ["r²SCAN single point with band energies, 5 runs (40 atoms, 54 k-points, spin-polarised): from 49 s (bands at 10 k-points) to 11 min (bands at 320 k-points) on 16 vCPUs, summing to 22 min.", "BoltzTraP2, band interpolation and Boltzmann transport (40 atoms, 20 bands, 103 irreducible k-points): 12 s on 4 vCPUs (AMD EPYC).", "Together these used 5.9 vCPU-hours."]}}